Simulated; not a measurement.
{"formula": "Rh2FeSi", "space_group": "I4/mmm", "property": "relaxed structure and formation energy", "method": {"name": "r²SCAN", "program": "dft", "known_error": "On magnetic metals in our tests, it missed measured formation enthalpies by 0.08 eV per atom and volumes by 2% on average. Its competing phases and elements may have used any of our builds. Put on one zero, their energies agreed within 0.13 meV per atom in nine of ten, but about one magnetic run in fifty ended in another state."}, "notes": ["A learned potential took the relaxation's first steps, and DFT finished it. No distortion of lower symmetry was looked for, except any that an order of spins or orbitals brings, so the crystal may be unstable against one.", "The hull is built from a list of measured and predicted phases of these elements, in the same method. Most of those were relaxed by a learned potential and then loosely by DFT, which in a few left the potential's cell as it was.", "In our tests the cohesive energies of 22 transition metals missed by 0.4 eV per atom on average, and a compound carries its elements' errors in proportion.", "The states at the Fermi level are averaged over about 0.1 eV.", "The formation energy is relative to fcc Rh, ferromagnetic bcc Fe and diamond Si.", "r²SCAN puts the magnetic metals Cr, Fe and Co too low in energy beside many of their compounds, so one that has been made can seem unstable, most of all where that element is among its competing phases. In our tests, the formation energies of CoSb, Co₂P, Zr₂Co, HfCo₂, FeGe, FeSi and Cr₃Si lay about 0.1 to 0.2 eV per atom above measured ones, but those of Pt's alloys with Cr or Fe (CrPt₃, FePt, FePt₃ and Fe₃Pt) lay about as far below.", "r²SCAN can give a metal moments that are too large, or that the real one lacks, and can choose the wrong order."], "caution": "Some of these results are doubtful; see the notes after them.", "values": {"formation_energy_eV_per_atom": -0.559, "energy_above_hull_meV_per_atom": 51, "cohesive_energy_eV_per_atom": 5.61, "band_gap_eV": 0.0, "states_at_fermi_level_per_eV_per_atom": 0.27, "unenhanced_sommerfeld_coefficient_mJ_per_K2_per_mol_of_atoms": 0.64, "density_g_per_cm3": 9.32, "volume_Å3_per_atom": 12.91, "magnetic_order": "ferromagnetic", "kind_of_order_is_decided_in_this_method": true, "net_moment_μB_per_formula_unit": 4.11, "dimensions_of_bonding": 3, "is_polar": false, "nearest_neighbours_Å": {"Rh–Fe": 2.58, "Rh–Si": 2.58}, "neighbours": {"Rh": "4 Fe at 2.58 Å, 4 Si at 2.58 Å and 4 Rh at 2.80 Å [cuboctahedron]", "Fe": "8 Rh at 2.58 Å and 4 Si at 2.80 Å [cuboctahedron]", "Si": "8 Rh at 2.58 Å and 4 Fe at 2.80 Å [cuboctahedron]"}, "shortest_distances_of_other_pairs_Å": {"Fe–Fe": 3.96, "Si–Si": 3.96}, "lowest_mixture_of_other_formulas": [{"formula": "Rh3Si2", "space_group": "P-3m1", "share_of_atoms": 0.625, "formation_energy_eV_per_atom": -0.858, "structure_is_from": "the Materials Project"}, {"formula": "Fe5Rh3", "space_group": "Cmmm", "share_of_atoms": 0.25, "formation_energy_eV_per_atom": -0.212, "structure_is_from": "Alexandria"}, {"formula": "Fe3Rh", "space_group": "P4/mmm", "share_of_atoms": 0.125, "formation_energy_eV_per_atom": -0.165, "structure_is_from": "Alexandria"}], "energy_above_that_mixture_meV_per_atom": 51}, "structure": {"cell": {"a": 3.958, "c": 6.592}, "sites": [["Rh", "4d", 0, 0.5, 0.25], ["Fe", "2a", 0, 0, 0], ["Si", "2b", 0, 0, 0.5]], "relaxed_in": "r²SCAN", "before_relaxation": {"source": "a calculated one from the Alexandria database", "space_group": "I4/mmm", "cell": {"a": 3.978, "c": 6.648}, "sites": [["Rh", "4d", 0, 0.5, 0.25], ["Fe", "2a", 0, 0, 0], ["Si", "2b", 0, 0, 0.5]]}}, "notes_on_the_results": {"notes": ["Learned potentials relaxed some other structures of this formula and put them higher, and DFT didn't calculate them, so one may still be lower. The nearest is in space group Fm-3m, and is estimated to lie about 35 meV per atom higher.", "The relaxed crystal is itself among the listed phases, one built by analogy with a form of Rh₂FeSn."]}, "run_times": {"relaxation_and_ground_state": ["The learned potential PET-OMat, first guess at the structure, which DFT may not use (4 atoms): 10 s on 4 vCPUs (AMD EPYC).", "r²SCAN single point, 12 runs: from 5 s (4 atoms, 200 k-points, spin-polarised) to 24 s (16 atoms, 200 k-points, spin-polarised, light settings) on 4 vCPUs (AMD EPYC), summing to 2.0 min.", "r²SCAN single point, 3 runs (spin-polarised): from 8 s (8 atoms, 980 k-points) to 11 s (16 atoms, 216 k-points, light settings) on 16 vCPUs (AMD EPYC), summing to 28 s.", "r²SCAN relaxation (4 atoms, 800 k-points, spin-polarised, 4 steps): 14 s on 4 vCPUs (AMD EPYC).", "r²SCAN relaxation, 4 runs (spin-polarised): from 12 s (4 atoms, 4,000 k-points, 4 steps) to 19 s (8 atoms, 980 k-points, 4 steps) on 16 vCPUs (AMD EPYC), summing to 61 s.", "r²SCAN single point with band energies (4 atoms, 4,000 k-points, bands at 336 k-points, spin-polarised): 12 s on 16 vCPUs (AMD EPYC).", "Together these used 37 vCPU-minutes."]}}